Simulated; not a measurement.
{"formula": "ZnSe", "space_group": "F-43m", "property": "relaxed structure and ground state", "method": {"name": "r²SCAN", "program": "ABINIT 10.8.3", "in_general": "The crystal is relaxed with density functional theory in ABINIT, a plane-wave PAW code, using r²SCAN, a meta-GGA functional, with spin. DFT starts from a learned potential's guess (PET-MAD or PET-OMat) where that lies near the starting structure, and from the starting structure too where the guess goes far. A few collinear magnetic orders are tried wherever a moment survives, and the relaxation keeps the starting symmetry unless such an order lowers it. All this is at 0 K, for perfectly ordered crystals, without zero-point energy, spin–orbit coupling, a Hubbard U or long-range dispersion forces. ABINIT's PAW files are the JTH set, which was made with PBE."}, "structure": {"cell": {"a": 5.668}, "sites": [["Zn", "4a", 0, 0, 0], ["Se", "4c", 0.25, 0.25, 0.25]], "relaxed_in": "r²SCAN", "starting_structure": "a measured one from the Crystallography Open Database", "before_relaxation": {"space_group": "F-43m", "cell": {"a": 5.668}, "sites": [["Zn", "4a", 0, 0, 0], ["Se", "4c", 0.25, 0.25, 0.25]]}}, "values": {"volume_Å3_per_atom": 22.77, "density_g_per_cm3": 5.26, "formation_energy_eV_per_atom": -0.849, "band_gap_eV": 1.85, "least_direct_gap_eV": 1.85, "magnetic_order": "none"}, "measured": ["Measured at an unlisted temperature: a = 5.668 Å (Wyckoff, Crystal Structures, volume 1, 1963; COD 9008857). The relaxed volume is the same."], "notes_on_the_results": {"notes": ["Relaxed ZnSe: space group F-43m, 2 atoms in the primitive cell, 22.77 Å³ per atom, 5.26 g/cm³", "Neighbours: Zn has 4 Se at 2.45 Å [ZnSe₄ tetrahedron]. Se has 4 Zn at 2.45 Å.", "Formation energy: −0.849 eV per atom, from hcp Zn (space group P6_3/mmc) and trigonal Se (space group P3_121).", "Magnetism: no moments survive from a start with parallel spins.", "Band gap (r²SCAN): 1.85 eV, direct, at Γ."]}, "run_times": {"this_calculation": ["ABINIT, r²SCAN single point, 2 runs (2 atoms): 29 s (432 k-points) and 40 s (5×5×5 k-mesh, spin-polarised, light settings) on 16 vCPUs (AMD EPYC).", "The learned potential PET-OMat, finite-difference Hessian to precondition DFT's relaxation (2 atoms): 11 s on 4 vCPUs (AMD EPYC).", "ABINIT, r²SCAN relaxation (2 atoms, 5×5×5 k-mesh, 3 steps): 68 s on 16 vCPUs (AMD EPYC).", "ABINIT, r²SCAN single point with band energies (2 atoms, 6×6×6 k-mesh, bands at 53 k-points): 45 s on 16 vCPUs (AMD EPYC).", "Together these used 49 vCPU-minutes."]}}